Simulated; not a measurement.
{"formula": "La2CuSb4", "space_group": "P-4m2", "property": "phonon-limited electrical resistivity", "method": {"name": "Harmonic phonons and their coupling to the electrons by linear response in r²SCAN, without spin–orbit coupling, and then the Boltzmann equation, whose result our own script scales to the converged plasma energy", "program": "dft", "known_error": "In our tests it gave 0.35 to 1.6 times the measured resistivities of 37 compounds, and typically 0.85 times."}, "notes": ["The mesh of phonons stands for a supercell 13 Å wide. The electrons' smearing of 0.4 eV, with which the phonons were calculated, can hide a weak charge-density wave. For the sums over the Fermi surface, the phonons and their coupling were interpolated onto a much denser mesh.", "The resistivity that is given without an axis is the inverse of the conductivity's mean over directions, the mean free path is a mean too, and the plasma energy a root mean square.", "In our tests on 20 superconductors, λ in r²SCAN was typically 1.5 times the value inferred from experiment."], "caution": "Some of these results are doubtful; see the notes after them.", "structure": {"cell": {"a": 4.412, "c": 9.921}, "sites": [["La", "2g", 0, 0.5, 0.2364], ["Cu", "1a", 0, 0, 0], ["Sb", "1c", 0.5, 0.5, 0.5], ["Sb", "1d", 0, 0, 0.5], ["Sb", "2g", 0, 0.5, 0.8686]], "relaxed_in": "r²SCAN+rVV10", "starting_structure": "a calculated one from the Alexandria database"}, "values": {"resistivity_300K_microohm_cm": 27, "resistivity_by_axis_300K_microohm_cm": {"a": 19, "c": 280}, "resistivity_rise_300K_percent_per_K": 0.34, "resistivity_77K_microohm_cm": 5.8, "resistivity_of_8nm_wire_along_best_of_three_axes_300K_microohm_cm": 35, "current_weighted_mean_free_path_300K_nm": 7.9, "drude_lifetime_300K_fs": 8.5, "electronic_thermal_conductivity_by_wiedemann_franz_300K_W_per_m_K": 27, "plasma_energy_eV": 4.6, "plasma_energy_by_axis_eV": {"a": 5.6, "c": 1.3}, "root_mean_square_fermi_speed_1e6_m_per_s": 0.8, "states_of_both_spins_at_fermi_level_per_eV_per_atom": 0.36, "electron_phonon_coupling_lambda": 0.39, "transport_electron_phonon_coupling": 0.61, "phonon_energy_below_which_half_of_the_transport_coupling_lies_meV": 9.4, "phonon_energy_below_which_half_of_the_resistivity_at_77K_lies_meV": 9.0}, "ground_state": {"method": "r²SCAN+rVV10", "program": "dft", "energy_above_hull_meV_per_atom": 6, "magnetic_order": "none"}, "notes_on_the_results": {"notes": ["The values aren't for the structure given, but for the one to which it relaxes again in r²SCAN without dispersion forces, where its volume is 1.6% larger.", "In μΩ cm, the resistivity is 1207 times the transport coupling, λ_tr, over the square of the plasma energy in eV, times 0.99 for how fully 300 K excites the phonons, and times 0.80 for the rest: the current favours the states that scatter least, and the bands change within kT of the Fermi level. The rise with temperature and the value at 77 K are by Ziman's formula, which at 77 K lay 10 to 80% above the full Boltzmann equation in our tests.", "The wire is a square one along a, the best of three directions at right angles, whose walls scatter every electron diffusely. Wires in other directions may differ: in our two tests on cubic metals, they gave up to 7% more in NiAl, and about twice as much in ReO₃.", "The mean free path isn't scaled to the converged plasma energy, and its convergence with the mesh for the Fermi surface wasn't checked. With an eighth of the points on the mesh for the Fermi surface, the resistivity comes out 2% lower, and the wire's differs by 1%. The full mesh's density of states is within 3% of the converged one. The phonons' own mesh wasn't refined. At q = (0, 0, 0.5), q = (0.5, 0, 0.5) and q = (0.5, 0.5, 0.5) in the reciprocal axes of the cell that is given, where a distortion would double the primitive cell, the phonons are merely interpolated, so an instability there could be missed."]}, "run_times": {"this_property": ["r²SCAN single point, 2 runs (7 atoms): 11 s (75 k-points) and 29 s (432 k-points) on 4 vCPUs (Intel Xeon).", "r²SCAN relaxation (7 atoms, 196 k-points, 5 steps): 17 s on 4 vCPUs (AMD EPYC).", "r²SCAN relaxation (7 atoms, 432 k-points, 5 steps): 16 s on 16 vCPUs (Intel Xeon).", "r²SCAN DFPT electron–phonon coupling with its ground state, Boltzmann resistivity and Eliashberg equations (7 atoms, 216 k-points, 8-point q-mesh, 4,096-point fine k- and q-mesh): 35 min on 60 vCPUs (Intel Xeon).", "Together these used 35 vCPU-hours."]}}